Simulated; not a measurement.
{"formula": "MnHf4N5", "space_group": "I4/m", "property": "electric field gradients and quadrupole couplings", "method": {"name": "r²SCAN", "program": "dft", "known_error": "In our tests on 74 crystals, none a known magnet or with a U, 83 quadrupole couplings lay typically 10% from the measured ones, but small ones can be far off, and in four salts with nearly degenerate d orbitals Fe's Mössbauer splittings were mostly 1.6 to 3 times too large."}, "notes": ["The gradients are for atoms at rest. Vzz is the tensor's principal value of largest size. A coupling is the size of eQVzz/h, for the isotope's tabulated quadrupole moment Q (Stone, IAEA, INDC(NDS)-0833, 2021). A site's number counts its element's sites in the structure's order.", "Spin–orbit coupling is left out, which can move the gradients at and beside Hf. In our tests it moved some heavy elements' by next to nothing, and Bi's in Bi₂Se₃ by over half.", "The gradients are those of the magnetic state, whose order, uneven filling of the orbitals or slight distortion can give a site a gradient or an asymmetry that the structure's symmetry forbids. Where it makes a site's atoms differ, the largest is given. An NQR line leaves out the hyperfine field of that order, which would split it.", "The remaining notes are on the crystal's structure and ground state.", "r²SCAN can give a metal moments that are too large, or that the real one lacks, and can choose the wrong order."], "caution": "Some of these results are doubtful; see the notes after them.", "structure": {"cell": {"a": 7.14, "c": 4.492}, "sites": [["Mn", "2a", 0, 0, 0], ["Hf", "8h", 0.2016, 0.3932, 0], ["N", "2b", 0, 0, 0.5], ["N", "8h", 0.0991, 0.6943, 0]], "relaxed_in": "r²SCAN", "starting_structure": "a calculated one from the Alexandria database"}, "values": {"sites": {"Mn": {"Vzz_1e21_V_per_m2": -1.58, "asymmetry": 0.0, "Vzz_axis": "along c (towards a neighbouring N)", "isotope": "55Mn", "quadrupole_coupling_size_MHz": 12.6, "highest_NQR_line_MHz": 3.77}, "Hf": {"Vzz_1e21_V_per_m2": 3.02, "asymmetry": 0.37, "isotope": "177Hf", "quadrupole_coupling_size_MHz": 246, "highest_NQR_line_MHz": 51.9}, "N1": {"Vzz_1e21_V_per_m2": 1.25, "asymmetry": 0.0, "isotope": "14N", "quadrupole_coupling_size_MHz": 0.617, "highest_NQR_line_MHz": 0.463}, "N2": {"Vzz_1e21_V_per_m2": 0.97, "asymmetry": 0.14, "isotope": "14N", "quadrupole_coupling_size_MHz": 0.482, "highest_NQR_line_MHz": 0.378}}}, "ground_state": {"method": "r²SCAN", "program": "dft", "energy_above_hull_meV_per_atom": 21, "magnetic_order": "antiferromagnetic"}, "notes_on_the_results": {"notes": ["By Löwdin's projections, Mn's d orbitals hold 5.46 electrons, and dxy + dx²−y² − (dxz + dyz)/2 − dz² is +0.03, with z along the axis of Vzz. These counts move charge from anions to cations, so they compare only between sites with like neighbours, and to about 0.03 electron. A positive imbalance makes Vzz more positive, but uneven p orbitals, which aren't counted, often outweigh it.", "At Hf, N1 and N2, a coarser mesh of k-points may change the gradient by up to a quarter, or by 0.04 × 10²¹ V/m² where it is small.", "The remaining notes are on the crystal's structure and ground state.", "The ground state's bands, in r²SCAN, touch or overlap only slightly, and that functional can close a real gap."]}, "run_times": {"this_property": ["r²SCAN single point with electric field gradients, 2 runs (40 atoms, spin-polarised): 68 s (108 k-points) and 82 s (6×6×6 k-mesh) on 16 vCPUs (AMD EPYC).", "r²SCAN single point (40 atoms, 192 k-points, spin-polarised): 1.9 min on 16 vCPUs (AMD EPYC).", "Together these used 70 vCPU-minutes."]}}